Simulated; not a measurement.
{"material": "amorphous La₀.₈Al₀.₂O₁.₂₉N₀.₁₄ on GaN", "family": "amorphous insulators on GaN and silicon carbide", "design": {"channel": "GaN", "host": "La", "guest": "Al", "share": 0.2, "nitrogen": 0.1}, "what": "one periodic stack of amorphous La₀.₈Al₀.₂O₁.₂₉N₀.₁₄ and GaN(0001), with two interfaces", "formula": "Al8Ga120La33H18N127O60", "method": "Quenched from the melt with the learned potential PET-MAD, and partly relaxed in r²SCAN with the channel's inner planes held. The barriers use this stack's line-up, HSE06 edges for the channel, and dielectric-dependent PBE0 edges for the vibrating glass. The channel is two mirrored halves, whose backs are capped with hydrogen and face each other across a gap.", "check_against_measurements": {"summary": "Barriers for holes were compared with 18 photoemission values from three groups, mostly of simple oxides on GaN. A change of insulator within one group's values was 0.63 eV off, against 1.03 eV for predicting no change, but among the metal oxides alone it was hardly better than predicting no change. Barriers for electrons failed the same check (1.6 eV off, no better than no change), and oxynitrides, the interface's own dipole and the other properties are unchecked.", "properties": {"barrier for holes": {"bar": "missed, with an error in a change of 0.63 eV, where 0.5 was allowed and predicting no change gives 1.03", "least_change_taken_as_resolved": "0.65 eV"}}, "failed": {"barrier for electrons": "an error in a change of 1.63 eV, against a bar of 0.50 and 1.60 for predicting no change"}}, "known_limit": "Against 12 measured cases on GaN and SiC, ten of this method's conduction edges were within about 0.8 eV, as often high as low. MgO's was about 3 eV too low, and that of an oxide of Al and Ti 1.5 eV too high. So a change in the barrier for electrons between insulators was no better than predicting none.", "caveats": ["By our own rule, a cell is partly crystallised if its cations' strongest Bragg peak is over half a perfect crystal's. Glassy ones have 0.15 to 0.4 of it, and some lie between.", "The hybrid's gaps of these glasses can miss those of real films by about 2 eV either way. Silica's is 9.9 eV against a measured 8.9 (Afanas'ev and Stesmans, 2000), and MgO's barriers on GaN are 2.3 eV for holes and 0.1 for electrons, against a measured 1.2 and 2.8 (Supardan and colleagues, 2019)."], "against_photoemission": "This very pair wasn't compared. In the check's La₂O₃ on GaN, the barrier for holes is 0.97 eV below one group's measured value. Nitrogen moves the valence edge, and this design may miss by another amount.", "quench_ps": 14.1, "partly_crystallised": false, "strongest_bragg_peak_of_the_cations": 0.432, "barriers_ev": {"electrons": 1.627, "holes": -0.608}, "r2scan_gap_at_one_k_point_ev": 0.735, "largest_force_left_ev_angstrom": 1.041, "structure_from_learned_potential": {"lattice_angstrom": [[9.567, 5.524, 0.0], [-9.567, 5.524, 0.0], [0.0, 0.0, 47.785]], "sites_fractional": [["Ga", 0.9968, 0.4962, 0.5894], ["Ga", 0.1765, 0.8296, 0.5871], ["Ga", 0.9971, 0.0004, 0.588], ["Ga", 0.1654, 0.3302, 0.5779], ["Ga", 0.332, 0.6646, 0.5778], ["Ga", 0.334, 0.1618, 0.5894], ["Ga", 0.5001, 0.4987, 0.5848], ["Ga", 0.6618, 0.827, 0.5893], ["Ga", 0.5012, 0.0037, 0.589], ["Ga", 0.6677, 0.341, 0.5906], ["Ga", 0.8418, 0.6676, 0.5904], ["Ga", 0.8281, 0.1638, 0.5791], ["N", 0.1615, 0.6575, 0.5728], ["N", 0.3364, 0.0001, 0.5737], ["N", 0.1667, 0.1639, 0.5737], ["N", 0.3304, 0.4974, 0.5706], ["N", 0.4993, 0.8335, 0.574], ["N", 0.4969, 0.3293, 0.574], ["N", 0.672, 0.6674, 0.5745], ["N", 0.828, 0.9956, 0.5738], ["N", 0.6652, 0.1707, 0.574], ["N", 0.8362, 0.5007, 0.5738], ["N", 0.0078, 0.8372, 0.5753], ["N", 0.9982, 0.3311, 0.5733], ["Ga", 0.1632, 0.6657, 0.5316], ["Ga", 0.3336, 0.0002, 0.5331], ["Ga", 0.1673, 0.1631, 0.532], ["Ga", 0.3351, 0.5, 0.5296], ["Ga", 0.5031, 0.8366, 0.5322], ["Ga", 0.4999, 0.3318, 0.5333], ["Ga", 0.6691, 0.6674, 0.5334], ["Ga", 0.8329, 0.9973, 0.5321], ["Ga", 0.6637, 0.168, 0.5324], ["Ga", 0.8325, 0.5002, 0.5336], ["Ga", 0.0003, 0.8325, 0.5338], ["Ga", 0.9992, 0.3353, 0.5309], ["N", 0.0, 0.5, 0.5194], ["N", 0.1667, 0.8333, 0.5194], ["N", 0.0, 0.0, 0.5194], ["N", 0.1667, 0.3333, 0.5194], ["N", 0.3333, 0.6667, 0.5194], ["N", 0.3333, 0.1667, 0.5194], ["N", 0.5, 0.5, 0.5194], ["N", 0.6667, 0.8333, 0.5194], ["N", 0.5, 0.0, 0.5194], ["N", 0.6667, 0.3333, 0.5194], ["N", 0.8333, 0.6667, 0.5194], ["N", 0.8333, 0.1667, 0.5194], ["Ga", 0.0, 0.5, 0.4785], ["Ga", 0.1667, 0.8333, 0.4785], ["Ga", 0.0, 0.0, 0.4785], ["Ga", 0.1667, 0.3333, 0.4785], ["Ga", 0.3333, 0.6667, 0.4785], ["Ga", 0.3333, 0.1667, 0.4785], ["Ga", 0.5, 0.5, 0.4785], ["Ga", 0.6667, 0.8333, 0.4785], ["Ga", 0.5, 0.0, 0.4785], ["Ga", 0.6667, 0.3333, 0.4785], ["Ga", 0.8333, 0.6667, 0.4785], ["Ga", 0.8333, 0.1667, 0.4785], ["N", 0.1667, 0.6667, 0.4651], ["N", 0.3333, 1.0, 0.4651], ["N", 0.1667, 0.1667, 0.4651], ["N", 0.3333, 0.5, 0.4651], ["N", 0.5, 0.8333, 0.4651], ["N", 0.5, 0.3333, 0.4651], ["N", 0.6667, 0.6667, 0.4651], ["N", 0.8333, 1.0, 0.4651], ["N", 0.6667, 0.1667, 0.4651], ["N", 0.8333, 0.5, 0.4651], ["N", 0.0, 0.8333, 0.4651], ["N", 1.0, 0.3333, 0.4651], ["Ga", 0.1667, 0.6667, 0.4241], ["Ga", 0.3333, 1.0, 0.4241], ["Ga", 0.1667, 0.1667, 0.4241], ["Ga", 0.3333, 0.5, 0.4241], ["Ga", 0.5, 0.8333, 0.4241], ["Ga", 0.5, 0.3333, 0.4241], ["Ga", 0.6667, 0.6667, 0.4241], ["Ga", 0.8333, 1.0, 0.4241], ["Ga", 0.6667, 0.1667, 0.4241], ["Ga", 0.8333, 0.5, 0.4241], ["Ga", 0.0, 0.8333, 0.4241], ["Ga", 1.0, 0.3333, 0.4241], ["N", 0.0, 0.5, 0.4107], ["N", 0.1667, 0.8333, 0.4107], ["N", 0.0, 0.0, 0.4107], ["N", 0.1667, 0.3333, 0.4107], ["N", 0.3333, 0.6667, 0.4107], ["N", 0.3333, 0.1667, 0.4107], ["N", 0.5, 0.5, 0.4107], ["N", 0.6667, 0.8333, 0.4107], ["N", 0.5, 0.0, 0.4107], ["N", 0.6667, 0.3333, 0.4107], ["N", 0.8333, 0.6667, 0.4107], ["N", 0.8333, 0.1667, 0.4107], ["Ga", 0.0, 0.5, 0.3698], ["Ga", 0.1667, 0.8333, 0.3698], ["Ga", 0.0, 0.0, 0.3698], ["Ga", 0.1667, 0.3333, 0.3698], ["Ga", 0.3333, 0.6667, 0.3698], ["Ga", 0.3333, 0.1667, 0.3698], ["Ga", 0.5, 0.5, 0.3698], ["Ga", 0.6667, 0.8333, 0.3698], ["Ga", 0.5, 0.0, 0.3698], ["Ga", 0.6667, 0.3333, 0.3698], ["Ga", 0.8333, 0.6667, 0.3698], ["Ga", 0.8333, 0.1667, 0.3698], ["N", 0.1667, 0.6667, 0.3564], ["N", 0.3333, 1.0, 0.3564], ["N", 0.1667, 0.1667, 0.3564], ["N", 0.3333, 0.5, 0.3564], ["N", 0.5, 0.8333, 0.3564], ["N", 0.5, 0.3333, 0.3564], ["N", 0.6667, 0.6667, 0.3564], ["N", 0.8333, 1.0, 0.3564], ["N", 0.6667, 0.1667, 0.3564], ["N", 0.8333, 0.5, 0.3564], ["N", 0.0, 0.8333, 0.3564], ["N", 1.0, 0.3333, 0.3564], ["H", 0.3333, 1.0, 0.335], ["H", 0.1667, 0.1667, 0.335], ["H", 0.3333, 0.5, 0.335], ["H", 0.5, 0.8333, 0.335], ["H", 0.6667, 0.6667, 0.335], ["H", 0.6667, 0.1667, 0.335], ["H", 0.8333, 0.5, 0.335], ["H", 0.0, 0.8333, 0.335], ["H", 1.0, 0.3333, 0.335], ["Ga", 0.0038, 0.5069, 0.0004], ["Ga", 0.1687, 0.8379, 0.0021], ["Ga", 0.0021, 0.0008, 0.9978], ["Ga", 0.16, 0.3287, 0.9983], ["Ga", 0.3391, 0.672, 0.0027], ["Ga", 0.3331, 0.1726, 0.9999], ["Ga", 0.5072, 0.5067, 0.9987], ["Ga", 0.6704, 0.8516, 0.9939], ["Ga", 0.5001, 0.001, 0.0076], ["Ga", 0.6746, 0.3406, 0.9987], ["Ga", 0.8378, 0.6709, 0.9971], ["Ga", 0.8337, 0.1682, 0.0088], ["N", 0.1706, 0.6712, 0.0146], ["N", 0.3358, 0.0064, 0.014], ["N", 0.165, 0.1674, 0.0132], ["N", 0.3324, 0.4982, 0.0119], ["N", 0.506, 0.8378, 0.0145], ["N", 0.5051, 0.3375, 0.0123], ["N", 0.6714, 0.6792, 0.0106], ["N", 0.8375, 0.0027, 0.0134], ["N", 0.6666, 0.1703, 0.0141], ["N", 0.8369, 0.5051, 0.0131], ["N", 0.0012, 0.8365, 0.013], ["N", 0.9997, 0.3382, 0.0138], ["Ga", 0.1669, 0.6671, 0.0551], ["Ga", 0.3317, 0.0009, 0.0556], ["Ga", 0.1657, 0.1663, 0.054], ["Ga", 0.3336, 0.4986, 0.0538], ["Ga", 0.5019, 0.8321, 0.0554], ["Ga", 0.5007, 0.3344, 0.0537], ["Ga", 0.6679, 0.6689, 0.0526], ["Ga", 0.8336, 0.9967, 0.0547], ["Ga", 0.6665, 0.169, 0.0564], ["Ga", 0.8339, 0.5017, 0.054], ["Ga", 0.9989, 0.8332, 0.054], ["Ga", 0.003, 0.3365, 0.0554], ["N", 0.0, 0.5, 0.0677], ["N", 0.1667, 0.8333, 0.0677], ["N", 0.0, 0.0, 0.0677], ["N", 0.1667, 0.3333, 0.0677], ["N", 0.3333, 0.6667, 0.0677], ["N", 0.3333, 0.1667, 0.0677], ["N", 0.5, 0.5, 0.0677], ["N", 0.6667, 0.8333, 0.0677], ["N", 0.5, 0.0, 0.0677], ["N", 0.6667, 0.3333, 0.0677], ["N", 0.8333, 0.6667, 0.0677], ["N", 0.8333, 0.1667, 0.0677], ["Ga", 0.0, 0.5, 0.1087], ["Ga", 0.1667, 0.8333, 0.1087], ["Ga", 0.0, 0.0, 0.1087], ["Ga", 0.1667, 0.3333, 0.1087], ["Ga", 0.3333, 0.6667, 0.1087], ["Ga", 0.3333, 0.1667, 0.1087], ["Ga", 0.5, 0.5, 0.1087], ["Ga", 0.6667, 0.8333, 0.1087], ["Ga", 0.5, 0.0, 0.1087], ["Ga", 0.6667, 0.3333, 0.1087], ["Ga", 0.8333, 0.6667, 0.1087], ["Ga", 0.8333, 0.1667, 0.1087], ["N", 0.1667, 0.6667, 0.1221], ["N", 0.3333, 1.0, 0.1221], ["N", 0.1667, 0.1667, 0.1221], ["N", 0.3333, 0.5, 0.1221], ["N", 0.5, 0.8333, 0.1221], ["N", 0.5, 0.3333, 0.1221], ["N", 0.6667, 0.6667, 0.1221], ["N", 0.8333, 1.0, 0.1221], ["N", 0.6667, 0.1667, 0.1221], ["N", 0.8333, 0.5, 0.1221], ["N", 0.0, 0.8333, 0.1221], ["N", 1.0, 0.3333, 0.1221], ["Ga", 0.1667, 0.6667, 0.1631], ["Ga", 0.3333, 1.0, 0.1631], ["Ga", 0.1667, 0.1667, 0.1631], ["Ga", 0.3333, 0.5, 0.1631], ["Ga", 0.5, 0.8333, 0.1631], ["Ga", 0.5, 0.3333, 0.1631], ["Ga", 0.6667, 0.6667, 0.1631], ["Ga", 0.8333, 1.0, 0.1631], ["Ga", 0.6667, 0.1667, 0.1631], ["Ga", 0.8333, 0.5, 0.1631], ["Ga", 0.0, 0.8333, 0.1631], ["Ga", 1.0, 0.3333, 0.1631], ["N", 0.0, 0.5, 0.1764], ["N", 0.1667, 0.8333, 0.1764], ["N", 0.0, 0.0, 0.1764], ["N", 0.1667, 0.3333, 0.1764], ["N", 0.3333, 0.6667, 0.1764], ["N", 0.3333, 0.1667, 0.1764], ["N", 0.5, 0.5, 0.1764], ["N", 0.6667, 0.8333, 0.1764], ["N", 0.5, 0.0, 0.1764], ["N", 0.6667, 0.3333, 0.1764], ["N", 0.8333, 0.6667, 0.1764], ["N", 0.8333, 0.1667, 0.1764], ["Ga", 0.0, 0.5, 0.2174], ["Ga", 0.1667, 0.8333, 0.2174], ["Ga", 0.0, 0.0, 0.2174], ["Ga", 0.1667, 0.3333, 0.2174], ["Ga", 0.3333, 0.6667, 0.2174], ["Ga", 0.3333, 0.1667, 0.2174], ["Ga", 0.5, 0.5, 0.2174], ["Ga", 0.6667, 0.8333, 0.2174], ["Ga", 0.5, 0.0, 0.2174], ["Ga", 0.6667, 0.3333, 0.2174], ["Ga", 0.8333, 0.6667, 0.2174], ["Ga", 0.8333, 0.1667, 0.2174], ["N", 0.1667, 0.6667, 0.2308], ["N", 0.3333, 1.0, 0.2308], ["N", 0.1667, 0.1667, 0.2308], ["N", 0.3333, 0.5, 0.2308], ["N", 0.5, 0.8333, 0.2308], ["N", 0.5, 0.3333, 0.2308], ["N", 0.6667, 0.6667, 0.2308], ["N", 0.8333, 1.0, 0.2308], ["N", 0.6667, 0.1667, 0.2308], ["N", 0.8333, 0.5, 0.2308], ["N", 0.0, 0.8333, 0.2308], ["N", 1.0, 0.3333, 0.2308], ["H", 0.3333, 1.0, 0.2521], ["H", 0.1667, 0.1667, 0.2521], ["H", 0.3333, 0.5, 0.2521], ["H", 0.5, 0.8333, 0.2521], ["H", 0.6667, 0.6667, 0.2521], ["H", 0.6667, 0.1667, 0.2521], ["H", 0.8333, 0.5, 0.2521], ["H", 0.0, 0.8333, 0.2521], ["H", 1.0, 0.3333, 0.2521], ["O", 0.1489, 0.6732, 0.8296], ["La", 0.1177, 0.1349, 0.7131], ["La", 0.5105, 0.298, 0.9345], ["La", 0.8741, 0.4975, 0.9261], ["La", 0.9988, 0.946, 0.7805], ["Al", 0.3437, 0.6921, 0.7617], ["O", 0.9467, 0.7336, 0.8033], ["Al", 0.617, 0.8493, 0.7718], ["O", 0.3456, 0.6976, 0.9641], ["O", 0.699, 0.8015, 0.6823], ["O", 0.2184, 0.9582, 0.8429], ["La", 0.3923, 0.798, 0.651], ["La", 0.6197, 0.8462, 0.8524], ["O", 0.3506, 0.358, 0.905], ["O", 0.93, 0.3624, 0.8141], ["O", 0.6434, 0.8243, 0.6271], ["O", 0.7445, 0.802, 0.7757], ["O", 0.9892, 0.9915, 0.848], ["O", 0.9839, 0.0149, 0.6258], ["O", 0.9609, 0.8406, 0.8985], ["La", 0.1739, 0.8217, 0.7242], ["N", 0.6796, 0.9137, 0.9562], ["O", 0.0392, 0.2249, 0.6735], ["O", 0.929, 0.005, 0.7382], ["O", 0.8696, 0.4936, 0.6783], ["N", 0.4488, 0.3855, 0.6744], ["O", 0.313, 0.1475, 0.6277], ["O", 0.1726, 0.1438, 0.8027], ["O", 0.7624, 0.4366, 0.7787], ["O", 0.4538, 0.5133, 0.6204], ["Al", 0.1491, 0.4407, 0.7445], ["N", 0.5621, 0.2081, 0.7346], ["O", 0.0416, 0.8965, 0.6923], ["Al", 0.1899, 0.6892, 0.9527], ["O", 0.6969, 0.33, 0.9609], ["O", 0.6868, 0.1094, 0.6786], ["Al", 0.2028, 0.276, 0.883], ["O", 0.6778, 0.5159, 0.9097], ["O", 0.6405, 0.3258, 0.8596], ["O", 0.8432, 0.275, 0.9118], ["O", 0.9907, 0.9923, 0.9591], ["O", 0.9694, 0.5461, 0.878], ["O", 0.8503, 0.6643, 0.9589], ["La", 0.2724, 0.3354, 0.6464], ["La", 0.4294, 0.5337, 0.7124], ["La", 0.0113, 0.5677, 0.7887], ["O", 0.0725, 0.1287, 0.9015], ["O", 0.9773, 0.3942, 0.7338], ["La", 0.8033, 0.0155, 0.6577], ["O", 0.1269, 0.3671, 0.8678], ["O", 0.2614, 0.7935, 0.7675], ["O", 0.5029, 0.6855, 0.9092], ["O", 0.508, 0.5043, 0.9598], ["O", 0.1223, 0.3119, 0.9604], ["O", 0.4095, 0.5758, 0.8473], ["La", 0.3404, 0.8761, 0.8129], ["O", 0.4526, 0.4186, 0.7959], ["O", 0.3631, 0.9087, 0.687], ["La", 0.3217, 0.4949, 0.9384], ["O", 0.471, 0.7701, 0.7943], ["La", 0.9739, 0.7344, 0.8534], ["La", 0.7269, 0.7387, 0.9316], ["N", 0.6731, 0.3662, 0.629], ["La", 0.0748, 0.8833, 0.6464], ["La", 0.7608, 0.43, 0.7285], ["La", 0.8672, 0.3082, 0.8626], ["Al", 0.8508, 0.4979, 0.6412], ["La", 0.6864, 0.5864, 0.7956], ["O", 0.2834, 0.2382, 0.8548], ["O", 0.9527, 0.6911, 0.7407], ["La", 0.7068, 0.2029, 0.7955], ["O", 0.2812, 0.5517, 0.6666], ["N", 0.2422, 0.3498, 0.7346], ["La", 0.8996, 0.135, 0.9379], ["O", 0.6796, 0.0837, 0.8388], ["O", 0.1893, 0.8388, 0.9634], ["La", 0.4675, 0.0986, 0.863], ["O", 0.4639, 0.1169, 0.8026], ["O", 0.9848, 0.4676, 0.6272], ["N", 0.868, 0.6706, 0.6295], ["O", 0.2263, 0.6974, 0.9171], ["La", 0.578, 0.0214, 0.7211], ["O", 0.2438, 0.6096, 0.7269], ["La", 0.2345, 0.6237, 0.8709], ["La", 0.4845, 0.8755, 0.9214], ["La", 0.3951, 0.2176, 0.768], ["La", 0.8109, 0.78, 0.7221], ["La", 0.5497, 0.4786, 0.8688], ["O", 0.508, 0.7636, 0.7418], ["La", 0.6382, 0.6057, 0.6505], ["O", 0.5174, 0.0141, 0.6267], ["O", 0.6802, 0.0259, 0.766], ["O", 0.215, 0.807, 0.624], ["La", 0.2632, 0.4076, 0.8166], ["La", 0.5234, 0.1948, 0.6589], ["O", 0.636, 0.5531, 0.7326], ["Al", 0.9428, 0.9777, 0.8836], ["O", 0.7237, 0.6631, 0.844], ["O", 0.2145, 0.5241, 0.7778], ["N", 0.4359, 0.8618, 0.8672], ["O", 0.7793, 0.9516, 0.8935], ["Al", 0.1683, 0.0827, 0.8372], ["O", 0.4133, 0.0757, 0.9107], ["O", 0.3194, 0.1621, 0.9617], ["La", 0.0504, 0.4383, 0.6834], ["O", 0.0413, 0.5338, 0.9622], ["O", 0.1942, 0.0199, 0.7476], ["La", 0.1607, 0.9837, 0.9316]]}, "structure_after_r2scan": {"lattice_angstrom": [[9.567, 5.524, 0.0], [-9.567, 5.524, 0.0], [0.0, 0.0, 47.785]], "sites_fractional": [["Ga", 0.9958, 0.4951, 0.5895], ["Ga", 0.1761, 0.8276, 0.5874], ["Ga", 0.9984, 0.0003, 0.5896], ["Ga", 0.1658, 0.3303, 0.5824], ["Ga", 0.3309, 0.6644, 0.5795], ["Ga", 0.3323, 0.1598, 0.5887], ["Ga", 0.4987, 0.497, 0.5854], ["Ga", 0.6629, 0.8276, 0.5894], ["Ga", 0.4997, 0.0031, 0.5887], ["Ga", 0.6656, 0.3398, 0.5916], ["Ga", 0.8431, 0.6671, 0.5912], ["Ga", 0.8288, 0.1642, 0.5801], ["N", 0.1604, 0.656, 0.5725], ["N", 0.3348, 0.9981, 0.5731], ["N", 0.1657, 0.1635, 0.5738], ["N", 0.3304, 0.4977, 0.5714], ["N", 0.4994, 0.8331, 0.5741], ["N", 0.4962, 0.3284, 0.574], ["N", 0.6711, 0.6663, 0.5748], ["N", 0.8297, 0.9961, 0.5742], ["N", 0.6655, 0.1704, 0.5741], ["N", 0.8346, 0.4993, 0.5742], ["N", 0.0078, 0.8366, 0.5756], ["N", 0.9989, 0.331, 0.5735], ["Ga", 0.1635, 0.6655, 0.5319], ["Ga", 0.3332, 0.9999, 0.5331], ["Ga", 0.167, 0.1643, 0.5328], ["Ga", 0.3341, 0.4993, 0.5308], ["Ga", 0.5024, 0.8358, 0.5327], ["Ga", 0.4999, 0.3317, 0.5336], ["Ga", 0.6691, 0.667, 0.5339], ["Ga", 0.8332, 0.9975, 0.5327], ["Ga", 0.6642, 0.1682, 0.5329], ["Ga", 0.8324, 0.5001, 0.5341], ["Ga", 0.0004, 0.8328, 0.5344], ["Ga", 0.0004, 0.3353, 0.5318], ["N", 0.0, 0.5, 0.5194], ["N", 0.1667, 0.8333, 0.5194], ["N", 0.0, 0.0, 0.5194], ["N", 0.1667, 0.3333, 0.5194], ["N", 0.3333, 0.6667, 0.5194], ["N", 0.3333, 0.1667, 0.5194], ["N", 0.5, 0.5, 0.5194], ["N", 0.6667, 0.8333, 0.5194], ["N", 0.5, 0.0, 0.5194], ["N", 0.6667, 0.3333, 0.5194], ["N", 0.8333, 0.6667, 0.5194], ["N", 0.8333, 0.1667, 0.5194], ["Ga", 0.0, 0.5, 0.4785], ["Ga", 0.1667, 0.8333, 0.4785], ["Ga", 0.0, 0.0, 0.4785], ["Ga", 0.1667, 0.3333, 0.4785], ["Ga", 0.3333, 0.6667, 0.4785], ["Ga", 0.3333, 0.1667, 0.4785], ["Ga", 0.5, 0.5, 0.4785], ["Ga", 0.6667, 0.8333, 0.4785], ["Ga", 0.5, 0.0, 0.4785], ["Ga", 0.6667, 0.3333, 0.4785], ["Ga", 0.8333, 0.6667, 0.4785], ["Ga", 0.8333, 0.1667, 0.4785], ["N", 0.1667, 0.6667, 0.4651], ["N", 0.3333, 1.0, 0.4651], ["N", 0.1667, 0.1667, 0.4651], ["N", 0.3333, 0.5, 0.4651], ["N", 0.5, 0.8333, 0.4651], ["N", 0.5, 0.3333, 0.4651], ["N", 0.6667, 0.6667, 0.4651], ["N", 0.8333, 1.0, 0.4651], ["N", 0.6667, 0.1667, 0.4651], ["N", 0.8333, 0.5, 0.4651], ["N", 0.0, 0.8333, 0.4651], ["N", 1.0, 0.3333, 0.4651], ["Ga", 0.1667, 0.6667, 0.4241], ["Ga", 0.3333, 1.0, 0.4241], ["Ga", 0.1667, 0.1667, 0.4241], ["Ga", 0.3333, 0.5, 0.4241], ["Ga", 0.5, 0.8333, 0.4241], ["Ga", 0.5, 0.3333, 0.4241], ["Ga", 0.6667, 0.6667, 0.4241], ["Ga", 0.8333, 1.0, 0.4241], ["Ga", 0.6667, 0.1667, 0.4241], ["Ga", 0.8333, 0.5, 0.4241], ["Ga", 0.0, 0.8333, 0.4241], ["Ga", 1.0, 0.3333, 0.4241], ["N", 0.0, 0.5, 0.4107], ["N", 0.1667, 0.8333, 0.4107], ["N", 0.0, 0.0, 0.4107], ["N", 0.1667, 0.3333, 0.4107], ["N", 0.3333, 0.6667, 0.4107], ["N", 0.3333, 0.1667, 0.4107], ["N", 0.5, 0.5, 0.4107], ["N", 0.6667, 0.8333, 0.4107], ["N", 0.5, 0.0, 0.4107], ["N", 0.6667, 0.3333, 0.4107], ["N", 0.8333, 0.6667, 0.4107], ["N", 0.8333, 0.1667, 0.4107], ["Ga", 0.0, 0.5, 0.3698], ["Ga", 0.1667, 0.8333, 0.3698], ["Ga", 0.0, 0.0, 0.3698], ["Ga", 0.1667, 0.3333, 0.3698], ["Ga", 0.3333, 0.6667, 0.3698], ["Ga", 0.3333, 0.1667, 0.3698], ["Ga", 0.5, 0.5, 0.3698], ["Ga", 0.6667, 0.8333, 0.3698], ["Ga", 0.5, 0.0, 0.3698], ["Ga", 0.6667, 0.3333, 0.3698], ["Ga", 0.8333, 0.6667, 0.3698], ["Ga", 0.8333, 0.1667, 0.3698], ["N", 0.1667, 0.6667, 0.3564], ["N", 0.3333, 1.0, 0.3564], ["N", 0.1667, 0.1667, 0.3564], ["N", 0.3333, 0.5, 0.3564], ["N", 0.5, 0.8333, 0.3564], ["N", 0.5, 0.3333, 0.3564], ["N", 0.6667, 0.6667, 0.3564], ["N", 0.8333, 1.0, 0.3564], ["N", 0.6667, 0.1667, 0.3564], ["N", 0.8333, 0.5, 0.3564], ["N", 0.0, 0.8333, 0.3564], ["N", 1.0, 0.3333, 0.3564], ["H", 0.3333, 1.0, 0.335], ["H", 0.1667, 0.1667, 0.335], ["H", 0.3333, 0.5, 0.335], ["H", 0.5, 0.8333, 0.335], ["H", 0.6667, 0.6667, 0.335], ["H", 0.6667, 0.1667, 0.335], ["H", 0.8333, 0.5, 0.335], ["H", 0.0, 0.8333, 0.335], ["H", 1.0, 0.3333, 0.335], ["Ga", 0.9986, 0.4978, 0.0006], ["Ga", 0.1711, 0.8367, 0.002], ["Ga", 0.9996, 0.9981, 0.9987], ["Ga", 0.1576, 0.3252, 0.998], ["Ga", 0.3362, 0.6681, 0.0037], ["Ga", 0.3352, 0.1691, 0.9998], ["Ga", 0.5046, 0.5035, 0.9987], ["Ga", 0.6699, 0.8517, 0.9983], ["Ga", 0.5116, 0.9973, 0.0007], ["Ga", 0.6724, 0.3366, 0.9987], ["Ga", 0.8386, 0.669, 0.9974], ["Ga", 0.8162, 0.1462, 0.0005], ["N", 0.1662, 0.6659, 0.0146], ["N", 0.3429, 0.003, 0.0126], ["N", 0.1662, 0.165, 0.013], ["N", 0.3299, 0.4945, 0.0123], ["N", 0.501, 0.8316, 0.0158], ["N", 0.5045, 0.3366, 0.0126], ["N", 0.6709, 0.6762, 0.0108], ["N", 0.8397, 0.9985, 0.0155], ["N", 0.6656, 0.1685, 0.0141], ["N", 0.8348, 0.5027, 0.0133], ["N", 0.0032, 0.8346, 0.0131], ["N", 0.9888, 0.3237, 0.0119], ["Ga", 0.166, 0.6664, 0.0549], ["Ga", 0.3353, 0.001, 0.054], ["Ga", 0.1658, 0.166, 0.0536], ["Ga", 0.3327, 0.4978, 0.0537], ["Ga", 0.501, 0.8336, 0.0555], ["Ga", 0.5009, 0.334, 0.0535], ["Ga", 0.6679, 0.6693, 0.0526], ["Ga", 0.8346, 0.9996, 0.0551], ["Ga", 0.6668, 0.1677, 0.0547], ["Ga", 0.8332, 0.5007, 0.0538], ["Ga", 0.9993, 0.8334, 0.0538], ["Ga", 0.9985, 0.3318, 0.0535], ["N", 0.0, 0.5, 0.0677], ["N", 0.1667, 0.8333, 0.0677], ["N", 0.0, 0.0, 0.0677], ["N", 0.1667, 0.3333, 0.0677], ["N", 0.3333, 0.6667, 0.0677], ["N", 0.3333, 0.1667, 0.0677], ["N", 0.5, 0.5, 0.0677], ["N", 0.6667, 0.8333, 0.0677], ["N", 0.5, 0.0, 0.0677], ["N", 0.6667, 0.3333, 0.0677], ["N", 0.8333, 0.6667, 0.0677], ["N", 0.8333, 0.1667, 0.0677], ["Ga", 0.0, 0.5, 0.1087], ["Ga", 0.1667, 0.8333, 0.1087], ["Ga", 0.0, 0.0, 0.1087], ["Ga", 0.1667, 0.3333, 0.1087], ["Ga", 0.3333, 0.6667, 0.1087], ["Ga", 0.3333, 0.1667, 0.1087], ["Ga", 0.5, 0.5, 0.1087], ["Ga", 0.6667, 0.8333, 0.1087], ["Ga", 0.5, 0.0, 0.1087], ["Ga", 0.6667, 0.3333, 0.1087], ["Ga", 0.8333, 0.6667, 0.1087], ["Ga", 0.8333, 0.1667, 0.1087], ["N", 0.1667, 0.6667, 0.1221], ["N", 0.3333, 1.0, 0.1221], ["N", 0.1667, 0.1667, 0.1221], ["N", 0.3333, 0.5, 0.1221], ["N", 0.5, 0.8333, 0.1221], ["N", 0.5, 0.3333, 0.1221], ["N", 0.6667, 0.6667, 0.1221], ["N", 0.8333, 1.0, 0.1221], ["N", 0.6667, 0.1667, 0.1221], ["N", 0.8333, 0.5, 0.1221], ["N", 0.0, 0.8333, 0.1221], ["N", 1.0, 0.3333, 0.1221], ["Ga", 0.1667, 0.6667, 0.1631], ["Ga", 0.3333, 1.0, 0.1631], ["Ga", 0.1667, 0.1667, 0.1631], ["Ga", 0.3333, 0.5, 0.1631], ["Ga", 0.5, 0.8333, 0.1631], ["Ga", 0.5, 0.3333, 0.1631], ["Ga", 0.6667, 0.6667, 0.1631], ["Ga", 0.8333, 1.0, 0.1631], ["Ga", 0.6667, 0.1667, 0.1631], ["Ga", 0.8333, 0.5, 0.1631], ["Ga", 0.0, 0.8333, 0.1631], ["Ga", 1.0, 0.3333, 0.1631], ["N", 0.0, 0.5, 0.1764], ["N", 0.1667, 0.8333, 0.1764], ["N", 0.0, 0.0, 0.1764], ["N", 0.1667, 0.3333, 0.1764], ["N", 0.3333, 0.6667, 0.1764], ["N", 0.3333, 0.1667, 0.1764], ["N", 0.5, 0.5, 0.1764], ["N", 0.6667, 0.8333, 0.1764], ["N", 0.5, 0.0, 0.1764], ["N", 0.6667, 0.3333, 0.1764], ["N", 0.8333, 0.6667, 0.1764], ["N", 0.8333, 0.1667, 0.1764], ["Ga", 0.0, 0.5, 0.2174], ["Ga", 0.1667, 0.8333, 0.2174], ["Ga", 0.0, 0.0, 0.2174], ["Ga", 0.1667, 0.3333, 0.2174], ["Ga", 0.3333, 0.6667, 0.2174], ["Ga", 0.3333, 0.1667, 0.2174], ["Ga", 0.5, 0.5, 0.2174], ["Ga", 0.6667, 0.8333, 0.2174], ["Ga", 0.5, 0.0, 0.2174], ["Ga", 0.6667, 0.3333, 0.2174], ["Ga", 0.8333, 0.6667, 0.2174], ["Ga", 0.8333, 0.1667, 0.2174], ["N", 0.1667, 0.6667, 0.2308], ["N", 0.3333, 1.0, 0.2308], ["N", 0.1667, 0.1667, 0.2308], ["N", 0.3333, 0.5, 0.2308], ["N", 0.5, 0.8333, 0.2308], ["N", 0.5, 0.3333, 0.2308], ["N", 0.6667, 0.6667, 0.2308], ["N", 0.8333, 1.0, 0.2308], ["N", 0.6667, 0.1667, 0.2308], ["N", 0.8333, 0.5, 0.2308], ["N", 0.0, 0.8333, 0.2308], ["N", 1.0, 0.3333, 0.2308], ["H", 0.3333, 1.0, 0.2521], ["H", 0.1667, 0.1667, 0.2521], ["H", 0.3333, 0.5, 0.2521], ["H", 0.5, 0.8333, 0.2521], ["H", 0.6667, 0.6667, 0.2521], ["H", 0.6667, 0.1667, 0.2521], ["H", 0.8333, 0.5, 0.2521], ["H", 0.0, 0.8333, 0.2521], ["H", 1.0, 0.3333, 0.2521], ["O", 0.1495, 0.6762, 0.8278], ["La", 0.1122, 0.136, 0.713], ["La", 0.5086, 0.3003, 0.9328], ["La", 0.8745, 0.5056, 0.9251], ["La", 0.9919, 0.9572, 0.7815], ["Al", 0.3366, 0.682, 0.7597], ["O", 0.9463, 0.7389, 0.8017], ["Al", 0.6021, 0.8364, 0.7718], ["O", 0.3423, 0.6982, 0.9654], ["O", 0.6816, 0.7789, 0.6828], ["O", 0.2124, 0.9592, 0.8401], ["La", 0.4014, 0.8096, 0.6535], ["La", 0.6076, 0.8422, 0.8559], ["O", 0.3537, 0.3671, 0.9043], ["O", 0.9151, 0.3597, 0.8153], ["O", 0.6503, 0.8249, 0.6274], ["O", 0.7387, 0.8045, 0.7765], ["O", 0.9903, 0.998, 0.848], ["O", 0.9897, 0.0161, 0.6273], ["O", 0.9604, 0.8441, 0.8985], ["La", 0.1513, 0.8201, 0.7239], ["N", 0.6811, 0.9798, 0.9669], ["O", 0.0272, 0.2287, 0.6747], ["O", 0.9192, 0.0068, 0.7381], ["O", 0.8629, 0.4848, 0.6784], ["N", 0.3945, 0.3352, 0.6764], ["O", 0.3089, 0.1396, 0.6268], ["O", 0.1679, 0.1577, 0.803], ["O", 0.7518, 0.4302, 0.7787], ["O", 0.454, 0.5044, 0.6214], ["Al", 0.1408, 0.4295, 0.745], ["N", 0.549, 0.2019, 0.7344], ["O", 0.0176, 0.8951, 0.6922], ["Al", 0.1838, 0.6828, 0.9536], ["O", 0.6891, 0.3329, 0.9606], ["O", 0.6246, 0.0338, 0.6787], ["Al", 0.2054, 0.2798, 0.8827], ["O", 0.6789, 0.5331, 0.9097], ["O", 0.633, 0.3138, 0.8683], ["O", 0.8568, 0.2911, 0.9124], ["O", 0.978, 0.9893, 0.96], ["O", 0.965, 0.5504, 0.8769], ["O", 0.8495, 0.6668, 0.9593], ["La", 0.2569, 0.3243, 0.6448], ["La", 0.4173, 0.523, 0.711], ["La", 0.9988, 0.558, 0.7887], ["O", 0.0791, 0.1324, 0.9017], ["O", 0.9714, 0.387, 0.734], ["La", 0.7987, 0.0024, 0.6611], ["O", 0.1266, 0.3692, 0.8681], ["O", 0.2851, 0.8108, 0.7616], ["O", 0.5171, 0.7107, 0.9131], ["O", 0.507, 0.5072, 0.9602], ["O", 0.1311, 0.3179, 0.9598], ["O", 0.4116, 0.5859, 0.85], ["La", 0.3348, 0.8773, 0.8088], ["O", 0.4557, 0.42, 0.8005], ["O", 0.3032, 0.8995, 0.6821], ["La", 0.3281, 0.5068, 0.9371], ["O", 0.4537, 0.7483, 0.7935], ["La", 0.9743, 0.7423, 0.852], ["La", 0.7321, 0.7421, 0.9307], ["N", 0.6662, 0.3627, 0.6302], ["La", 0.0887, 0.8852, 0.6483], ["La", 0.753, 0.423, 0.7281], ["La", 0.8577, 0.3056, 0.8632], ["Al", 0.8464, 0.4926, 0.6415], ["La", 0.6865, 0.5902, 0.7955], ["O", 0.2859, 0.2395, 0.8551], ["O", 0.9345, 0.6758, 0.7394], ["La", 0.6951, 0.1976, 0.795], ["O", 0.2884, 0.5554, 0.6667], ["N", 0.2407, 0.342, 0.7379], ["La", 0.9123, 0.1527, 0.9367], ["O", 0.6622, 0.0791, 0.8391], ["O", 0.1869, 0.8361, 0.963], ["La", 0.4564, 0.0912, 0.862], ["O", 0.4562, 0.1204, 0.8027], ["O", 0.9806, 0.4653, 0.6272], ["N", 0.867, 0.6683, 0.6304], ["O", 0.2182, 0.6833, 0.9182], ["La", 0.5335, 0.0005, 0.7244], ["O", 0.2384, 0.5946, 0.7259], ["La", 0.2231, 0.6244, 0.8707], ["La", 0.466, 0.8861, 0.9223], ["La", 0.3873, 0.2276, 0.7678], ["La", 0.7964, 0.7758, 0.7237], ["La", 0.5501, 0.4759, 0.8677], ["O", 0.504, 0.7477, 0.7412], ["La", 0.6413, 0.6087, 0.6498], ["O", 0.5124, 0.0165, 0.626], ["O", 0.65, 0.0095, 0.7667], ["O", 0.2174, 0.8017, 0.6234], ["La", 0.2679, 0.4226, 0.8169], ["La", 0.5025, 0.1831, 0.6585], ["O", 0.6225, 0.5402, 0.7309], ["Al", 0.9464, 0.9837, 0.8837], ["O", 0.7253, 0.6619, 0.8437], ["O", 0.2009, 0.5232, 0.7774], ["N", 0.4288, 0.8633, 0.8721], ["O", 0.7869, 0.9642, 0.895], ["Al", 0.1685, 0.0898, 0.8364], ["O", 0.3977, 0.0676, 0.9115], ["O", 0.3228, 0.1644, 0.9617], ["La", 0.056, 0.4473, 0.6842], ["O", 0.0328, 0.5299, 0.9626], ["O", 0.1816, 0.016, 0.7491], ["La", 0.158, 0.9879, 0.9325]]}, "definitions": "The barrier for holes is the channel's valence edge less the insulator's, and that for electrons is the insulator's conduction edge less the channel's. By our own rule, the glass's valence edge passes over one filled level for every 20 anions, which in oxides usually puts it 0.2 to 0.7 eV under the highest, and with nitrogen can put it further. Its conduction edge passes over up to as many empty levels that are spread over fewer than ten atoms.", "run_times": ["r²SCAN and HSE06 on the channel's crystal (4 atoms): 11 s on 16 vCPUs (Intel Xeon).", "melt, quench and vibrations of the glass with PET-MAD, 6 runs (97 atoms): 1,445 to 1,793 s each on 4 vCPUs (AMD EPYC).", "r²SCAN relaxation of the glass in the DFT code, 6 runs (97 atoms): 278 to 640 s each on 16 vCPUs (AMD EPYC, Intel Xeon).", "levels of the glass in the DFT code, once with HSE06 and twice with dielectric-dependent PBE0, 6 runs (97 atoms): 256 to 972 s each on 16 vCPUs (AMD EPYC, Intel Xeon).", "melt and quench of the insulator on the channel with PET-MAD, 10 runs (276 atoms): 503 to 1,625 s each on 16 vCPUs (AMD EPYC, Intel Xeon).", "r²SCAN relaxation of the stack in the DFT code, 10 runs (366 atoms): 636 to 1,813 s each on 16 vCPUs (Intel Xeon)."]}